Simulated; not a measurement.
{"formula": "Ti4CoGa", "space_group": "P4/mcc", "property": "plasma frequency and Fermi velocity", "method": {"name": "r²SCAN", "program": "The DFT code and BoltzTraP2 26.3.1", "known_error": "In our tests on 28 metals, its plasma frequencies missed the measured ones by 13% in the median and were mostly too high, most of all in the magnets Fe and FeSn, at 1.7 and 2.6 times the measured."}, "notes": ["BoltzTraP2 interpolated the bands from 4295 irreducible k-points. The sums over the Fermi surface are at 300 K, without spin–orbit coupling. The plasma frequency is Drude's, unscreened. All electrons are taken to have one mean free path λ, which isn't calculated. Correlations that make electrons heavier are left out.", "These are the figures of the magnetic order that is given, and can change much with that order.", "The remaining notes are on the crystal's structure and ground state.", "r²SCAN puts the magnetic metals Cr, Fe and Co too low in energy beside many of their compounds, so one that has been made can seem unstable, most of all where that element is among its competing phases."], "caution": "The crystal's structure or ground state is in some doubt; see the notes after the results.", "values": {"plasma_frequency_eV": 1.8, "rms_fermi_velocity_1e5_m_per_s": 1.28, "resistivity_times_mean_free_path_1e-16_ohm_m2": 22.1, "lowest_plasma_frequency_eV": 1.78, "highest_plasma_frequency_eV": 1.83, "resistivity_times_mean_free_path_along_best_axis_1e-16_ohm_m2": 21.3, "resistivity_times_mean_free_path_along_worst_axis_1e-16_ohm_m2": 23.9, "spin_polarisation_of_current_percent": 1}, "structure": {"cell": {"a": 6.086, "c": 5.097}, "sites": [["Ti", "8m", 0.1449, 0.3239, 0], ["Co", "2a", 0, 0, 0.25], ["Ga", "2c", 0.5, 0.5, 0.25]], "relaxed_in": "r²SCAN", "starting_structure": "a calculated one from the Alexandria database"}, "ground_state": {"method": "r²SCAN", "program": "dft", "energy_above_hull_meV_per_atom": 108, "magnetic_order": "ferrimagnetic", "kind_of_order_is_decided_in_this_method": false}, "notes_on_the_results": {"notes": ["The plasma frequency is 1.78 eV in the ab plane and 1.83 along c, with a root mean square of 1.80.", "The resistivity times λ is 21.3 × 10⁻¹⁶ Ω m² in the ab plane and 23.9 along c, with a harmonic mean of 22.1.", "The mean plasma frequency is 1.28 eV for the majority spin and 1.26 eV for the minority spin, which add in squares. In these sums the two spins have 0.61 and 0.57 states per eV and atom, with root-mean-square velocities of 1.28 and 1.29 × 10⁵ m/s. With one relaxation time, the current's spin polarisation is 1%, in favour of the majority spin.", "The remaining notes are on the crystal's structure and ground state.", "The magnetic order is undecided, since the lowest states are too close to rank with confidence. DFT often gives a metal weak moments that the real one lacks, so this one's may not be real.", "In its magnetic order, a distortion shifts atoms by up to 0.02 Å, which is averaged out in the structure that is given."]}, "run_times": {"this_property": ["r²SCAN single point with band energies, 28 runs (24 atoms, 256 k-points, spin-polarised): from 93 s (bands at 285 k-points) to 9.4 min (bands at 320 k-points) on 16 vCPUs, summing to 92 min.", "BoltzTraP2, band interpolation and Boltzmann transport, 5 runs (24 atoms): from 4 s (37 bands, 36 irreducible k-points) to 29 s (38 bands, 1,554 irreducible k-points) on 4 vCPUs (AMD EPYC), summing to 64 s.", "BoltzTraP2, band interpolation and Boltzmann transport (24 atoms, 38 bands, 4,295 irreducible k-points): 80 s on 32 vCPUs (Intel Xeon).", "Together these used 25 vCPU-hours."]}}